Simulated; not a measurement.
{"series": "on α-cristobalite SiO₂(101) with 4.9 single silanols per nm²: first a precursor of Si binds at O–H and loses NMe₂ as HNMe₂; and in this step the radical H takes a hydrogen from the grafted group's Me", "what_changes": "the rest of the precursor", "about": "These values are gathered from the members' own records, and the series may have further members that aren't given here. A pair of members is compared in the methods that have both. The methods disagree on it if two put it in opposite orders, each by more than any stated margin, and it's otherwise too close to tell if one is within that margin. Signs are counted likewise. A percentage is null where the mean size is within the margin. Agreement between methods doesn't show that they're right.", "quantities": [{"quantity": "the barrier from the lowest earlier minimum on the surface to the saddle, in eV", "methods_and_checks": ["Plane-wave PAW DFT on slabs in the DFT code, with no zero-point terms. A learned potential proposed the structures, r²SCAN+rVV10 converged them, and any other method is a single point on those. This sort of step hasn't been checked against measurements. Where 17 of our saddles' energies from the gas were set against experiments, mostly for small molecules on silicon and metals, r²SCAN+rVV10 was off by 0.38 eV on average (70% of their mean size), and too low in 16. On the same structures the error was 0.30 eV (55%) in rev-vdW-DF2, 0.28 eV (51%) in RPBE. RPBE has no dispersion term, so can put a state that dispersion binds, as it does a large adsorbed molecule, far too high. The methods' agreement is therefore also counted without it. A value “on a cluster” is a hybrid's on the slab, corrected to the named method on a cluster that is cut from it, and so isn't independent of that hybrid's."], "members": [{"member": "SiMe₂(NMe₂)₂", "note": "Its radical was aimed by rule, with no wider search.", "r²SCAN+rVV10": 0.3, "CCSD(T) on a cluster": 0.51, "HSE06-D3(BJ)": 0.42, "rev-vdW-DF2": 0.22, "RPBE": 0.22, "ωB97M-V": 0.49}, {"member": "SiMe₃(NMe₂)", "note": "Its radical was aimed by rule, with no wider search.", "r²SCAN+rVV10": 0.23, "CCSD(T) on a cluster": 0.49, "HSE06-D3(BJ)": 0.37, "rev-vdW-DF2": 0.16, "RPBE": 0.25, "ωB97M-V": 0.46}], "agreement": {"margin": 0.03, "all methods but CCSD(T) on a cluster and RPBE": {"on_each_member's_sign": {"agree": 2, "disagree": 0}, "on_each_pair's_order": {"agree": 0, "disagree": 0, "too_close_to_tell": 1}}, "all methods": {"on_each_member's_sign": {"agree": 2, "disagree": 0}, "on_each_pair's_order": {"agree": 0, "disagree": 0, "too_close_to_tell": 1}}, "HSE06-D3(BJ) against r²SCAN+rVV10": {"on_each_member's_sign": {"agree": 2, "disagree": 0}, "on_each_pair's_order": {"agree": 1, "disagree": 0}, "mean_difference": 0.13, "mean_absolute_difference_as_percent_of_the_mean_size": 49.1, "mean_absolute_difference_in_changes_between_members_as_percent_of_their_mean_size": 28.6}, "rev-vdW-DF2 against r²SCAN+rVV10": {"on_each_member's_sign": {"agree": 2, "disagree": 0}, "on_each_pair's_order": {"agree": 1, "disagree": 0}, "mean_difference": -0.075, "mean_absolute_difference_as_percent_of_the_mean_size": 28.3, "mean_absolute_difference_in_changes_between_members_as_percent_of_their_mean_size": 14.3}, "ωB97M-V against r²SCAN+rVV10": {"on_each_member's_sign": {"agree": 2, "disagree": 0}, "on_each_pair's_order": {"agree": 0, "disagree": 0, "too_close_to_tell": 1}, "mean_difference": 0.21, "mean_absolute_difference_as_percent_of_the_mean_size": 79.2, "mean_absolute_difference_in_changes_between_members_as_percent_of_their_mean_size": 57.1}, "CCSD(T) on a cluster against r²SCAN+rVV10": {"on_each_member's_sign": {"agree": 2, "disagree": 0}, "on_each_pair's_order": {"agree": 0, "disagree": 0, "too_close_to_tell": 1}, "mean_difference": 0.235, "mean_absolute_difference_as_percent_of_the_mean_size": 88.7, "mean_absolute_difference_in_changes_between_members_as_percent_of_their_mean_size": 71.4}, "RPBE against r²SCAN+rVV10": {"on_each_member's_sign": {"agree": 2, "disagree": 0}, "on_each_pair's_order": {"agree": 0, "disagree": 0, "too_close_to_tell": 1}, "mean_difference": -0.03, "mean_absolute_difference_as_percent_of_the_mean_size": 18.9, "mean_absolute_difference_in_changes_between_members_as_percent_of_their_mean_size": 142.9}}}, {"quantity": "the largest rise on the whole way from the reactants to the products, any desorption included, in eV", "methods_and_checks": ["Plane-wave PAW DFT on slabs in the DFT code, with no zero-point terms. A learned potential proposed the structures, r²SCAN+rVV10 converged them, and any other method is a single point on those. This sort of step hasn't been checked against measurements. Where 17 of our saddles' energies from the gas were set against experiments, mostly for small molecules on silicon and metals, r²SCAN+rVV10 was off by 0.38 eV on average (70% of their mean size), and too low in 16. On the same structures the error was 0.30 eV (55%) in rev-vdW-DF2, 0.28 eV (51%) in RPBE. RPBE has no dispersion term, so can put a state that dispersion binds, as it does a large adsorbed molecule, far too high. The methods' agreement is therefore also counted without it. A value “on a cluster” is a hybrid's on the slab, corrected to the named method on a cluster that is cut from it, and so isn't independent of that hybrid's."], "members": [{"member": "SiMe₂(NMe₂)₂", "note": "Its radical was aimed by rule, with no wider search.", "r²SCAN+rVV10": 0.3, "CCSD(T) on a cluster": 0.51, "HSE06-D3(BJ)": 0.42, "rev-vdW-DF2": 0.22, "RPBE": 0.3, "ωB97M-V": 0.5}, {"member": "SiMe₃(NMe₂)", "note": "Its radical was aimed by rule, with no wider search.", "r²SCAN+rVV10": 0.23, "CCSD(T) on a cluster": 0.5, "HSE06-D3(BJ)": 0.37, "rev-vdW-DF2": 0.16, "RPBE": 0.29, "ωB97M-V": 0.5}], "agreement": {"margin": 0.03, "all methods but CCSD(T) on a cluster and RPBE": {"on_each_member's_sign": {"agree": 2, "disagree": 0}, "on_each_pair's_order": {"agree": 0, "disagree": 0, "too_close_to_tell": 1}}, "all methods": {"on_each_member's_sign": {"agree": 2, "disagree": 0}, "on_each_pair's_order": {"agree": 0, "disagree": 0, "too_close_to_tell": 1}}, "HSE06-D3(BJ) against r²SCAN+rVV10": {"on_each_member's_sign": {"agree": 2, "disagree": 0}, "on_each_pair's_order": {"agree": 1, "disagree": 0}, "mean_difference": 0.13, "mean_absolute_difference_as_percent_of_the_mean_size": 49.1, "mean_absolute_difference_in_changes_between_members_as_percent_of_their_mean_size": 28.6}, "rev-vdW-DF2 against r²SCAN+rVV10": {"on_each_member's_sign": {"agree": 2, "disagree": 0}, "on_each_pair's_order": {"agree": 1, "disagree": 0}, "mean_difference": -0.075, "mean_absolute_difference_as_percent_of_the_mean_size": 28.3, "mean_absolute_difference_in_changes_between_members_as_percent_of_their_mean_size": 14.3}, "ωB97M-V against r²SCAN+rVV10": {"on_each_member's_sign": {"agree": 2, "disagree": 0}, "on_each_pair's_order": {"agree": 0, "disagree": 0, "too_close_to_tell": 1}, "mean_difference": 0.235, "mean_absolute_difference_as_percent_of_the_mean_size": 88.7, "mean_absolute_difference_in_changes_between_members_as_percent_of_their_mean_size": 100.0}, "CCSD(T) on a cluster against r²SCAN+rVV10": {"on_each_member's_sign": {"agree": 2, "disagree": 0}, "on_each_pair's_order": {"agree": 0, "disagree": 0, "too_close_to_tell": 1}, "mean_difference": 0.24, "mean_absolute_difference_as_percent_of_the_mean_size": 90.6, "mean_absolute_difference_in_changes_between_members_as_percent_of_their_mean_size": 85.7}, "RPBE against r²SCAN+rVV10": {"on_each_member's_sign": {"agree": 2, "disagree": 0}, "on_each_pair's_order": {"agree": 0, "disagree": 0, "too_close_to_tell": 1}, "mean_difference": 0.03, "mean_absolute_difference_as_percent_of_the_mean_size": 11.3, "mean_absolute_difference_in_changes_between_members_as_percent_of_their_mean_size": 85.7}}}, {"quantity": "the saddle's energy from the gas, in eV", "methods_and_checks": ["Plane-wave PAW DFT on slabs in the DFT code, with no zero-point terms. A learned potential proposed the structures, r²SCAN+rVV10 converged them, and any other method is a single point on those. This sort of step hasn't been checked against measurements. Where 17 of our saddles' energies from the gas were set against experiments, mostly for small molecules on silicon and metals, r²SCAN+rVV10 was off by 0.38 eV on average (70% of their mean size), and too low in 16. On the same structures the error was 0.30 eV (55%) in rev-vdW-DF2, 0.28 eV (51%) in RPBE. RPBE has no dispersion term, so can put a state that dispersion binds, as it does a large adsorbed molecule, far too high. The methods' agreement is therefore also counted without it. A value “on a cluster” is a hybrid's on the slab, corrected to the named method on a cluster that is cut from it, and so isn't independent of that hybrid's."], "members": [{"member": "SiMe₂(NMe₂)₂", "note": "Its radical was aimed by rule, with no wider search.", "r²SCAN+rVV10": 0.2, "CCSD(T) on a cluster": 0.51, "HSE06-D3(BJ)": 0.36, "rev-vdW-DF2": 0.13, "RPBE": 0.3, "ωB97M-V": 0.5}, {"member": "SiMe₃(NMe₂)", "note": "Its radical was aimed by rule, with no wider search.", "r²SCAN+rVV10": 0.19, "CCSD(T) on a cluster": 0.5, "HSE06-D3(BJ)": 0.36, "rev-vdW-DF2": 0.13, "RPBE": 0.29, "ωB97M-V": 0.5}], "agreement": {"margin": 0.03, "all methods but CCSD(T) on a cluster and RPBE": {"on_each_member's_sign": {"agree": 2, "disagree": 0}, "on_each_pair's_order": {"agree": 0, "disagree": 0, "too_close_to_tell": 1}}, "all methods": {"on_each_member's_sign": {"agree": 2, "disagree": 0}, "on_each_pair's_order": {"agree": 0, "disagree": 0, "too_close_to_tell": 1}}, "HSE06-D3(BJ) against r²SCAN+rVV10": {"on_each_member's_sign": {"agree": 2, "disagree": 0}, "on_each_pair's_order": {"agree": 0, "disagree": 0, "too_close_to_tell": 1}, "mean_difference": 0.165, "mean_absolute_difference_as_percent_of_the_mean_size": 84.6, "mean_absolute_difference_in_changes_between_members_as_percent_of_their_mean_size": null}, "rev-vdW-DF2 against r²SCAN+rVV10": {"on_each_member's_sign": {"agree": 2, "disagree": 0}, "on_each_pair's_order": {"agree": 0, "disagree": 0, "too_close_to_tell": 1}, "mean_difference": -0.065, "mean_absolute_difference_as_percent_of_the_mean_size": 33.3, "mean_absolute_difference_in_changes_between_members_as_percent_of_their_mean_size": null}, "ωB97M-V against r²SCAN+rVV10": {"on_each_member's_sign": {"agree": 2, "disagree": 0}, "on_each_pair's_order": {"agree": 0, "disagree": 0, "too_close_to_tell": 1}, "mean_difference": 0.305, "mean_absolute_difference_as_percent_of_the_mean_size": 156.4, "mean_absolute_difference_in_changes_between_members_as_percent_of_their_mean_size": null}, "CCSD(T) on a cluster against r²SCAN+rVV10": {"on_each_member's_sign": {"agree": 2, "disagree": 0}, "on_each_pair's_order": {"agree": 0, "disagree": 0, "too_close_to_tell": 1}, "mean_difference": 0.31, "mean_absolute_difference_as_percent_of_the_mean_size": 159.0, "mean_absolute_difference_in_changes_between_members_as_percent_of_their_mean_size": null}, "RPBE against r²SCAN+rVV10": {"on_each_member's_sign": {"agree": 2, "disagree": 0}, "on_each_pair's_order": {"agree": 0, "disagree": 0, "too_close_to_tell": 1}, "mean_difference": 0.1, "mean_absolute_difference_as_percent_of_the_mean_size": 51.3, "mean_absolute_difference_in_changes_between_members_as_percent_of_their_mean_size": null}}}, {"quantity": "the adsorption energy, in eV", "methods_and_checks": ["Plane-wave PAW DFT on slabs in the DFT code, with no zero-point terms. A learned potential proposed the structures, r²SCAN+rVV10 converged them, and any other method is a single point on those. This sort of step hasn't been checked against measurements. Where 17 of our saddles' energies from the gas were set against experiments, mostly for small molecules on silicon and metals, r²SCAN+rVV10 was off by 0.38 eV on average (70% of their mean size), and too low in 16. On the same structures the error was 0.30 eV (55%) in rev-vdW-DF2, 0.28 eV (51%) in RPBE. RPBE has no dispersion term, so can put a state that dispersion binds, as it does a large adsorbed molecule, far too high. The methods' agreement is therefore also counted without it. A value “on a cluster” is a hybrid's on the slab, corrected to the named method on a cluster that is cut from it, and so isn't independent of that hybrid's."], "members": [{"member": "SiMe₂(NMe₂)₂", "note": "Its radical was aimed by rule, with no wider search.", "r²SCAN+rVV10": -0.1, "CCSD(T) on a cluster": 0.0, "HSE06-D3(BJ)": -0.05, "rev-vdW-DF2": -0.09, "RPBE": 0.08, "ωB97M-V": 0.02}, {"member": "SiMe₃(NMe₂)", "note": "Its radical was aimed by rule, with no wider search.", "r²SCAN+rVV10": -0.04, "CCSD(T) on a cluster": 0.01, "HSE06-D3(BJ)": -0.01, "rev-vdW-DF2": -0.04, "RPBE": 0.05, "ωB97M-V": 0.04}], "agreement": {"margin": 0.03, "all methods but CCSD(T) on a cluster and RPBE": {"on_each_member's_sign": {"agree": 0, "disagree": 1, "too_close_to_tell": 1}, "on_each_pair's_order": {"agree": 0, "disagree": 0, "too_close_to_tell": 1}}, "all methods": {"on_each_member's_sign": {"agree": 0, "disagree": 2}, "on_each_pair's_order": {"agree": 0, "disagree": 0, "too_close_to_tell": 1}}, "HSE06-D3(BJ) against r²SCAN+rVV10": {"on_each_member's_sign": {"agree": 1, "disagree": 0, "too_close_to_tell": 1}, "on_each_pair's_order": {"agree": 1, "disagree": 0}, "mean_difference": 0.04, "mean_absolute_difference_as_percent_of_the_mean_size": 57.1, "mean_absolute_difference_in_changes_between_members_as_percent_of_their_mean_size": 33.3}, "rev-vdW-DF2 against r²SCAN+rVV10": {"on_each_member's_sign": {"agree": 2, "disagree": 0}, "on_each_pair's_order": {"agree": 1, "disagree": 0}, "mean_difference": 0.005, "mean_absolute_difference_as_percent_of_the_mean_size": 7.1, "mean_absolute_difference_in_changes_between_members_as_percent_of_their_mean_size": 16.7}, "ωB97M-V against r²SCAN+rVV10": {"on_each_member's_sign": {"agree": 0, "disagree": 1, "too_close_to_tell": 1}, "on_each_pair's_order": {"agree": 0, "disagree": 0, "too_close_to_tell": 1}, "mean_difference": 0.1, "mean_absolute_difference_as_percent_of_the_mean_size": 142.9, "mean_absolute_difference_in_changes_between_members_as_percent_of_their_mean_size": 66.7}, "CCSD(T) on a cluster against r²SCAN+rVV10": {"on_each_member's_sign": {"agree": 0, "disagree": 0, "too_close_to_tell": 2}, "on_each_pair's_order": {"agree": 0, "disagree": 0, "too_close_to_tell": 1}, "mean_difference": 0.075, "mean_absolute_difference_as_percent_of_the_mean_size": 107.1, "mean_absolute_difference_in_changes_between_members_as_percent_of_their_mean_size": 83.3}, "RPBE against r²SCAN+rVV10": {"on_each_member's_sign": {"agree": 0, "disagree": 2}, "on_each_pair's_order": {"agree": 0, "disagree": 0, "too_close_to_tell": 1}, "mean_difference": 0.135, "mean_absolute_difference_as_percent_of_the_mean_size": 192.9, "mean_absolute_difference_in_changes_between_members_as_percent_of_their_mean_size": 150.0}}}, {"quantity": "the reaction energy, in eV", "methods_and_checks": ["Plane-wave PAW DFT on slabs in the DFT code, with no zero-point terms. A learned potential proposed the structures, r²SCAN+rVV10 converged them, and any other method is a single point on those. This sort of step hasn't been checked against measurements. Where 17 of our saddles' energies from the gas were set against experiments, mostly for small molecules on silicon and metals, r²SCAN+rVV10 was off by 0.38 eV on average (70% of their mean size), and too low in 16. On the same structures the error was 0.30 eV (55%) in rev-vdW-DF2, 0.28 eV (51%) in RPBE. RPBE has no dispersion term, so can put a state that dispersion binds, as it does a large adsorbed molecule, far too high. The methods' agreement is therefore also counted without it. A value “on a cluster” is a hybrid's on the slab, corrected to the named method on a cluster that is cut from it, and so isn't independent of that hybrid's."], "members": [{"member": "SiMe₂(NMe₂)₂", "note": "Its radical was aimed by rule, with no wider search.", "r²SCAN+rVV10": -0.15, "CCSD(T) on a cluster": -0.04, "HSE06-D3(BJ)": 0.05, "rev-vdW-DF2": -0.16, "RPBE": -0.13, "ωB97M-V": 0.02}, {"member": "SiMe₃(NMe₂)", "note": "Its radical was aimed by rule, with no wider search.", "r²SCAN+rVV10": -0.21, "CCSD(T) on a cluster": -0.1, "HSE06-D3(BJ)": -0.01, "rev-vdW-DF2": -0.23, "RPBE": -0.18, "ωB97M-V": -0.04}], "agreement": {"margin": 0.03, "all methods but CCSD(T) on a cluster and RPBE": {"on_each_member's_sign": {"agree": 0, "disagree": 1, "too_close_to_tell": 1}, "on_each_pair's_order": {"agree": 1, "disagree": 0}}, "all methods": {"on_each_member's_sign": {"agree": 0, "disagree": 1, "too_close_to_tell": 1}, "on_each_pair's_order": {"agree": 1, "disagree": 0}}, "HSE06-D3(BJ) against r²SCAN+rVV10": {"on_each_member's_sign": {"agree": 0, "disagree": 1, "too_close_to_tell": 1}, "on_each_pair's_order": {"agree": 1, "disagree": 0}, "mean_difference": 0.2, "mean_absolute_difference_as_percent_of_the_mean_size": 111.1, "mean_absolute_difference_in_changes_between_members_as_percent_of_their_mean_size": 0.0}, "rev-vdW-DF2 against r²SCAN+rVV10": {"on_each_member's_sign": {"agree": 2, "disagree": 0}, "on_each_pair's_order": {"agree": 1, "disagree": 0}, "mean_difference": -0.015, "mean_absolute_difference_as_percent_of_the_mean_size": 8.3, "mean_absolute_difference_in_changes_between_members_as_percent_of_their_mean_size": 16.7}, "ωB97M-V against r²SCAN+rVV10": {"on_each_member's_sign": {"agree": 1, "disagree": 0, "too_close_to_tell": 1}, "on_each_pair's_order": {"agree": 1, "disagree": 0}, "mean_difference": 0.17, "mean_absolute_difference_as_percent_of_the_mean_size": 94.4, "mean_absolute_difference_in_changes_between_members_as_percent_of_their_mean_size": 0.0}, "CCSD(T) on a cluster against r²SCAN+rVV10": {"on_each_member's_sign": {"agree": 2, "disagree": 0}, "on_each_pair's_order": {"agree": 1, "disagree": 0}, "mean_difference": 0.11, "mean_absolute_difference_as_percent_of_the_mean_size": 61.1, "mean_absolute_difference_in_changes_between_members_as_percent_of_their_mean_size": 0.0}, "RPBE against r²SCAN+rVV10": {"on_each_member's_sign": {"agree": 2, "disagree": 0}, "on_each_pair's_order": {"agree": 1, "disagree": 0}, "mean_difference": 0.025, "mean_absolute_difference_as_percent_of_the_mean_size": 13.9, "mean_absolute_difference_in_changes_between_members_as_percent_of_their_mean_size": 16.7}}}]}